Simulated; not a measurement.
{"formula": "Cs3CaSn2Br9", "space_group": "P-3m1", "property": "relaxed structure and formation energy", "method": {"name": "r²SCAN+rVV10", "program": "dft"}, "notes": ["A learned potential took the relaxation's first steps, and DFT finished it. No distortion of lower symmetry was looked for, except any that an order of spins or orbitals brings, so the crystal may be unstable against one.", "The values with spin–orbit coupling rest on a further run, with no atom moved. All the others leave it out.", "The hull is built from a list of measured and predicted phases of these elements, in the same method. Most of those were relaxed by a learned potential and then loosely by DFT, which in a few left the potential's cell as it was.", "A label such as Cs1 counts that element's sites, in the structure's order.", "The formation energy is relative to bcc Cs, fcc Ca, grey Sn and solid Br₂.", "Our list of phases has no other structure of this formula, so none was compared.", "The gap of a halide in r²SCAN+rVV10 is typically 25 to 35% too narrow, by our tests.", "With spin–orbit coupling a gap in r²SCAN+rVV10 is usually too narrow, so it needn't be nearer the real one than the gap without."], "values": {"formation_energy_eV_per_atom": -1.637, "energy_above_hull_meV_per_atom": 18, "cohesive_energy_eV_per_atom": 3.29, "band_gap_eV": 2.28, "gap_is_direct": true, "least_direct_gap_eV": 2.28, "density_g_per_cm3": 4.06, "volume_Å3_per_atom": 38.04, "magnetic_order": "none", "formation_energy_with_spin_orbit_eV_per_atom": -1.631, "band_gap_with_spin_orbit_eV": 2.13, "least_direct_gap_with_spin_orbit_eV": 2.13, "dimensions_of_bonding": 3, "is_polar": false, "nearest_neighbours_Å": {"Ca–Br": 2.83, "Sn–Br": 2.88, "Cs–Br": 4.04}, "neighbours": {"Cs1": "12 Br at 4.07 Å [CsBr₁₂ cuboctahedron]", "Cs2": "12 Br (3 at 4.04, 6 at 4.07 and 3 at 4.09 Å) [CsBr₁₂ cuboctahedron]", "Ca": "6 Br at 2.83 Å [CaBr₆ octahedron]", "Sn": "6 Br (3 at 2.88 and 3 at 2.91 Å) [SnBr₆ octahedron]", "Br1": "2 Sn at 2.88 Å (180° apart) and 4 Cs (2 at 4.07 and 2 at 4.09 Å)", "Br2": "1 Ca at 2.83 Å, 1 Sn at 2.91 Å and 4 Cs (1 at 4.04 and 3 at 4.07 Å)"}, "lowest_mixture_of_other_formulas": [{"formula": "CsSn2Br5", "space_group": "I4/mcm", "share_of_atoms": 0.457, "formation_energy_eV_per_atom": -1.18, "structure_is_from": "the Materials Project"}, {"formula": "CsCaBr3", "space_group": "Pm-3m", "share_of_atoms": 0.333, "formation_energy_eV_per_atom": -2.254, "structure_is_from": "the Materials Project"}, {"formula": "Cs4SnBr6", "space_group": "R-3c", "share_of_atoms": 0.209, "formation_energy_eV_per_atom": -1.741, "structure_is_by_analogy": true}], "energy_above_that_mixture_meV_per_atom": 18}, "structure": {"cell": {"a": 8.133, "c": 9.961}, "sites": [["Cs", "1a", 0, 0, 0], ["Cs", "2d", "1/3", "2/3", 0.3362], ["Ca", "1b", 0, 0, 0.5], ["Sn", "2d", "1/3", "2/3", 0.8321], ["Br", "3e", 0.5, 0, 0], ["Br", "6i", 0.1641, 0.8359, 0.6639]], "relaxed_in": "r²SCAN+rVV10", "before_relaxation": {"source": "a calculated one from the Alexandria database", "space_group": "P-3m1", "cell": {"a": 8.296, "c": 10.149}, "sites": [["Cs", "1a", 0, 0, 0], ["Cs", "2d", "1/3", "2/3", 0.3369], ["Ca", "1b", 0, 0, 0.5], ["Sn", "2d", "1/3", "2/3", 0.8324], ["Br", "3e", 0.5, 0, 0], ["Br", "6i", 0.1644, 0.8356, 0.6637]]}}, "notes_on_the_results": {"notes": ["Through its 6 Br, Ca shares corners with 6 Sn. Through its 6 Br, Sn shares corners with 3 Ca and 3 Sn (Sn–Br–Sn 180°). That count leaves out Cs.", "No moments survive from a start with parallel spins.", "The band gap is direct, at Γ."], "on_the_method": {"known_error": "On compounds with a large volume per atom in our tests, it missed measured formation enthalpies by 0.06 eV per atom and volumes by 1.7% on average. Its competing phases and elements may have used any of our builds. Put on one zero, their energies agreed within 0.13 meV per atom in nine of ten, but about one magnetic run in fifty ended in another state."}}, "run_times": {"relaxation_and_ground_state": ["The learned potential PET-MAD, first guess at the structure, which DFT may not use (15 atoms): 7 s on 4 vCPUs (AMD EPYC).", "r²SCAN+rVV10 single point, 2 runs (15 atoms, 18 k-points): 13 s and 22 s (spin-polarised) on 4 vCPUs (Intel Xeon).", "r²SCAN+rVV10 relaxation, 2 runs (15 atoms): 14 s (100 k-points, 2 steps) and 32 s (18 k-points, 6 steps) on 16 vCPUs (Intel Xeon).", "r²SCAN+rVV10 single point with band energies (15 atoms, 18 k-points, bands at 50 k-points): 23 s on 16 vCPUs (Intel Xeon).", "r²SCAN+rVV10 single point with band energies (15 atoms, 18 k-points, bands at 4 k-points): 14 s on 4 vCPUs (Intel Xeon).", "r²SCAN+rVV10+SOC single point with band energies, 2 runs (15 atoms, 18 k-points): 7 s (bands at 8 k-points) and 24 s (with a search for the band edges over many further k-points) on 16 vCPUs.", "Together these used 30 vCPU-minutes."]}}